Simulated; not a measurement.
{"formula": "CrRuRhSi", "space_group": "F-43m", "property": "magnetic ground state among collinear orders", "method": {"name": "r²SCAN", "program": "dft", "known_error": "On metals of V to Ni other than oxides and halides in our tests, it told rightly whether a magnet has a net moment or is an antiferromagnet in 82 of 96, made strong magnets' net moments 14% too large on average, and gave moments to 13 of 22 that have no magnetic order. Its competing phases and elements may have used any of our builds. Put on one zero, their energies agreed within 0.13 meV per atom in nine of ten, but about one magnetic run in fifty ended in another state."}, "notes": ["The moments are spins alone, and a site's is that within a sphere whose radius is about 0.4 of its atom's shortest bond.", "r²SCAN puts the magnetic metals Cr, Fe and Co too low in energy beside many of their compounds, so one that has been made can seem unstable, most of all where that element is among its competing phases.", "Plain r²SCAN's moments in the antiferromagnetic metals that we tested were about right where the measured ones are large, but 1 to 2 μB too high where those are about 2 μB or less. Plain r²SCAN also gives moments, small or large, to many metals that have no magnetic order."], "caution": "Some of these results are doubtful; see the notes after them.", "values": {"magnetic_order": "antiferromagnetic", "kind_of_order_is_decided_in_this_method": true, "net_moment_μB_per_formula_unit": 0.0, "site_moments_μB": {"Cr": [2.86, -2.86, 2.67, -2.67], "Ru": [0.11, -0.11, 0.03, -0.03], "Rh": [0.39, -0.39, 0.12, -0.12]}, "list_of_orders": [{"order": "spins opposed in half of the Cr–Cr pairs at 4.18 Å and all at 5.91 Å", "energy_meV_per_magnetic_atom": -6.0}, {"order": "the ground state's order (spins opposed in 1/4 of the Cr–Cr pairs at 4.18 Å and half at 5.91 Å)", "energy_meV_per_magnetic_atom": -1.6}, {"order": "parallel spins", "energy_meV_per_magnetic_atom": 0}, {"order": "spins opposed in 1/3 of the Cr–Cr pairs at 4.18 Å and 1/3 at 5.91 Å", "energy_meV_per_magnetic_atom": 20}]}, "structure": {"cell": {"a": 5.919}, "sites": [["Cr", "4a", 0, 0, 0], ["Ru", "4c", 0.25, 0.25, 0.25], ["Rh", "4d", 0.75, 0.75, 0.75], ["Si", "4b", 0.5, 0.5, 0.5]], "relaxed_in": "r²SCAN", "starting_structure": "a calculated one from the Alexandria database"}, "ground_state": {"method": "r²SCAN", "program": "dft", "energy_above_hull_meV_per_atom": 65}, "notes_on_the_results": {"notes": ["By their coarse meshes of k-points, the list's energies can be several meV off.", "Spins are opposed in 1/4 of the Cr–Cr pairs at 4.19 Å and in half at 5.92 Å. The spins form (111) layers 3.4 Å apart, two up and two down.", "This is the lowest state found from seven collinear starts. The list's distances and energies, per Cr, are from rougher runs with fewer k-points, on the structure relaxed from parallel spins. With the two compared states relaxed and with the full k-points, this state lies 13.6 meV per Cr below parallel spins. The order that is lowest in the list ends 3.7 meV per Cr above this one. The list leaves out further states, from +54 up.", "In its magnetic order, a distortion shifts atoms by up to 0.05 Å, which is averaged out in the structure that is given."]}}